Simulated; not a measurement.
{"formula": "MnFe2Pt", "space_group": "I4/mmm", "property": "optical response and colour of a metal", "method": {"name": "r²SCAN", "program": "dft", "known_error": "In our tests on 21 metals, its reflectance near 633 nm missed the measured one by 4 percentage points in the median, but by 19 to 28 in copper, TiN and AuAl₂, and in an earlier test by 38 in VN."}, "notes": ["The spectrum is that of independent particles, without local fields or spin–orbit coupling. The free electrons' damping isn't calculated, but taken as 0.1 eV. The transitions between bands are smeared by 0.1 eV, and their lifetimes, which would smooth peaks and dips, are left out.", "A reflectance is a flat surface's at normal incidence, and the colour is that of its mirror reflection in daylight. They and ε are means over polarisations. The film is free-standing and has that mean ε, and the sunlight is AM1.5G. The sphere is far smaller than the wavelength, and a value for a range is a mean over photon energy.", "These are the figures of the magnetic order that is given, and can change much with that order. The plasma energy and colour can be far off if the moments are false.", "The lowest plasmon is taken as the first energy at which ε₁ rises through zero with an ε₂ under 2, or under 5 if that zero is sharp. The strongest peak of energy loss can lie far higher. Over 8 eV ε₁ often grazes zero, so the plasmon can be many eV wide, and another zero could have counted. Its energy hasn't been tested against measurement.", "The remaining notes are on the crystal's structure and ground state.", "r²SCAN puts the magnetic metals Cr, Fe and Co too low in energy beside many of their compounds, so one that has been made can seem unstable, most of all where that element is among its competing phases.", "r²SCAN can give a metal moments that are too large, or that the real one lacks, and can choose the wrong order."], "structure": {"cell": {"a": 3.669, "c": 7.917}, "sites": [["Mn", "2a", 0, 0, 0], ["Fe", "4d", 0, 0.5, 0.25], ["Pt", "2b", 0, 0, 0.5]], "relaxed_in": "r²SCAN", "starting_structure": "a calculated one from the Alexandria database"}, "values": {"unscreened_plasma_energy_of_free_electrons_eV": 4.42, "least_unscreened_plasma_energy_over_polarisations_eV": 4.06, "polarisation_of_plasmon_and_onset": "across c", "lowest_plasmon_eV": 11.18, "interband_onset_eV": null, "reflectance_percent": {"450 nm": 57, "550 nm": 57, "633 nm": 57, "650 nm": 57}, "permittivity_at_633_nm": {"ε1": 4.0, "ε2": 27}, "interband_ε2": {"0.5 eV": 26, "0.75 eV": 23, "1 eV": 26, "1.25 eV": 28, "1.5 eV": 34, "2 eV": 27, "3 eV": 20, "5 eV": 6.6}, "colour_CIELAB": {"L*": 80, "a*": 0, "b*": 0, "C*": 0}, "sunlight_absorbed_by_an_opaque_piece_percent": 42, "daylight_through_a_10_nm_film_percent": 17, "width_of_hyperbolic_range_eV": 0.0, "absorption_of_a_small_sphere_in_water_um2_per_um3": {"400 to 700 nm": 11, "700 to 1350 nm": 3.9}, "mean_interband_ε2_from_800_to_2500_nm": 27}, "ground_state": {"method": "r²SCAN", "program": "dft", "energy_above_hull_meV_per_atom": 157, "magnetic_order": "ferrimagnetic"}, "notes_on_the_results": {"notes": ["The free electrons' plasma energy is 4.42 eV (4.6 across c and 4.1 along c). The plasmon is given for light polarised across c, where the crystal conducts best. That polarisation's ε₁ first rises through zero at 0.77 eV, but with an ε₂ of 28 that is too damped to count as a plasmon. The lowest zero that is sharp, or has little loss, is the plasmon at 11.18 eV.", "Up to 8 eV, the mean ε₂ of the transitions between bands has local peaks of 34 at 1.6 eV and 5.2 at 7.4 eV. For light polarised across c, the ε₂ of the transitions between bands is already over 1 at 0.3 eV, the lowest energy that is looked at, so no onset is given. A clear window, in which it stays under 1 just above the plasmon, is looked for only where the plasmon lies under 5 eV.", "At 633 nm, depending on the polarisation, it reflects 60% across c and 51% along c, a contrast of 8 points by the unrounded values.", "The absorption of a small sphere of it in water has no strong, clear peak between 0.5 and 5 eV, but rises to 78 μm² per μm³ by 5 eV. The sphere's plasmon needs ε₁ near −3.5 and a small ε₂.", "From 2.00 eV to 2.52 eV, ε₁ is negative for one polarisation and positive for another, and that is the widest of several such stretches. But to count as hyperbolic it has to be larger in size than ε₂ in both, and no such range is 0.05 eV wide. Within that stretch it comes nearest at 2.28 eV, where ε is −1.8 + 24i across c and 9.5 + 29i along c."]}, "run_times": {"this_property": ["r²SCAN single point with independent-particle optics (4 atoms, 3,888 k-points, 972-point k-mesh for the optics, 73 bands, k·p interpolation between the k-points, spin-polarised): 2.0 min on 4 vCPUs (Intel Xeon)."]}}